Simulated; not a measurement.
{"what": "The passage of one Ir atom through monolayer 1T-HfS₂ with two S vacancies, one in each face and as close as they can be.", "series": ["Metals through monolayer 1T-HfS₂ with two S vacancies, one in each face and as close as they can be (the metal changes)", "Ir through openings in monolayer 1T-HfS₂ (the opening changes)", "Ir through sheets with two chalcogen vacancies, one in each face and as close as they can be (the sheet changes)"], "method": "Plane-wave PAW DFT in our DFT code, with a smooth cutoff about 570 eV, Gaussian smearing of 0.01 eV, a dipole correction and a search for lower electronic states at each minimum and top. Structures, and every value that names no other method, are from r²SCAN+rVV10 on Γ alone, at its own lattice constant. The values of HSE06+rVV10, rev-vdW-DF2, RPBE are single points at those structures, and not their own minima or saddles. HSE06's rVV10 has our DFT code's own fitted damping. RPBE has no dispersion. Each value under energies includes the change that r²SCAN+rVV10 gave on a Γ-centred 3×3 k-mesh. The periodic cell is neutral, with one guest, and the sheet free-standing, with no substrate, metal film or field. Energies are static, with no zero-point or thermal terms, and with collinear spin and no spin–orbit coupling.", "search": "The learned potential PET-MAD-S 1.6 proposed the structures: it dropped the atom on up to ten spots of each face (or of one, where they're alike) and put it at 16 random places in the sheet, all within 3.4 Å of the defect's middle, and relaxed 12 ways through, of which 1 had its minima relaxed in DFT. The minima and tops given here were then relaxed in r²SCAN+rVV10, with every atom free and the cell fixed, the tops by a climbing elastic band. The atom was also dropped into the widest channel in r²SCAN+rVV10 itself. The path is the lowest over all those hops, which may be joined through copies by symmetry. Hops that looked far lower than the highest weren't climbed. No path was tried on which the atom stays behind in place of one of the sheet's, so a lower route may exist.", "lab_check": "The barriers are unchecked, as we found no measured one for a metal's passage through a known opening. Against related measurements, mostly on supported sheets or bulk crystals, r²SCAN+rVV10 missed two of our marks. Taking a top under the free atom's energy plus 0.3 eV as passable, it gave 4 of 5 reported outcomes (3 of them inferred with DFT's help), but not the only one that was blocked, Au at bilayer silica. For K on graphene it gave a binding 46% (0.46 eV) stronger, and a height just over 7% lower, than those on graphite, against marks of 25% and 7%. It met our marks on 6 bond lengths in graphene's holes (1.2% off on average; 4 are EXAFS fits of N-doped carbon powders) and on adatoms' sites and magnetism (5 of 6 right, but not Co's site).", "known_errors": "The search can miss a lower path or minimum. A second one, with other random starts and twice the effort, moved 5 of 58 random cases' barriers by over 0.1 eV: one down by 0.4 eV (53%), and four up by 8 to 14%. Another learned potential led DFT to a barrier over 0.1 eV lower in 2 of 27 (by 4 to 5%), and to such a deeper minimum in 1 of 28 (by 7% of its binding). Cells about twice as large moved 10 barriers by 0.05 eV on average (1.5% of their mean, but 45% of the smallest), and their binding energies by up to 7%, though the cases that depend most on the k-mesh weren't among them. In 4 cases VASP, on the same structures, differed by up to 0.02 eV in the barrier (at most 8%) and up to 0.13 eV in the binding energy (29% of that one).", "definitions": "A minimum counts if the guest has pulled none of the sheet's atoms from its place and lies within 4.2 Å of the defect's axis, or else only where no other was found. A landing is the lowest such one that an atom dropped from that side relaxed into, which can lie within the sheet, or at which the proposed paths stopped at over 1.9 Å from the middle on that side, if the way from there has the same top. A barrier is the path's top over that landing, so it leaves out the energy to get away again afterwards. The binding energy is the free atom's and the empty sheet's, less that of the deepest minimum that counts, which needn't lie on the path. A height is over the sheet's middle plane, as that lies about the atom. The solid metal is fcc Ir.", "empty_sheet": {"cell": "Hf16S30", "unstrained_lattice_constant_A": 3.633, "faces_are_alike": true, "widest_straight_channel_radius_to_the_nuclei_A": 2.2, "cell_moment_muB": {"r²SCAN+rVV10": 2.0, "HSE06+rVV10": 2.0, "rev-vdW-DF2": 2.0, "RPBE": 2.0}, "about_the_moments": "On the finer k-mesh r²SCAN+rVV10 gives the cell 1.78 μB, so these moments, and the splitting of any levels, come partly from the coarser one.", "highest_filled_and_lowest_empty_level_from_the_upper_vacuum_eV": {"r²SCAN+rVV10": [-5.05, -4.95], "HSE06+rVV10": [-5.07, -4.81]}, "about": "This is the lowest form that was found from starts near the plain cut. One whose atoms have hopped to other sites could be lower.", "largest_move_as_the_opening_relaxed_A": 0.38}, "free_atom_moment_muB": {"r²SCAN+rVV10": 3.0, "HSE06+rVV10": 3.0, "rev-vdW-DF2": 3.0, "RPBE": 3.0}, "outcome": "In r²SCAN+rVV10 the opening holds the atom 3.6 eV more tightly than the perfect sheet does, so getting away costs more than passing.", "energies": {"barrier_from_above_eV": {"r²SCAN+rVV10": 2.43, "HSE06+rVV10": 2.39, "rev-vdW-DF2": 2.12, "RPBE": 2.13}, "binding_energy_eV": {"r²SCAN+rVV10": 8.42, "HSE06+rVV10": 8.21, "rev-vdW-DF2": 8.43, "RPBE": 7.27}, "top_over_the_free_atom_eV": {"r²SCAN+rVV10": -5.99, "HSE06+rVV10": -5.83, "rev-vdW-DF2": -6.3, "RPBE": -5.14}, "deepest_minimum_over_the_solid_metal_eV": {"r²SCAN+rVV10": -0.84}, "top_over_the_solid_metal_eV": {"r²SCAN+rVV10": 1.59}, "deepest_minimum_over_an_adatom_on_the_perfect_sheet_eV": {"r²SCAN+rVV10": -3.57, "HSE06+rVV10": -3.43, "rev-vdW-DF2": -3.2, "RPBE": -3.14}, "top_over_an_adatom_on_the_perfect_sheet_eV": {"r²SCAN+rVV10": -1.13, "HSE06+rVV10": -1.05, "rev-vdW-DF2": -1.07, "RPBE": -1.01}}, "agreement": {"barrier_from_above": "The 4 functionals span 0.31 eV (13% of r²SCAN+rVV10's value), and agree on the sign.", "binding_energy": "The 4 functionals span 1.16 eV (14% of r²SCAN+rVV10's value), and agree on the sign.", "top_over_the_free_atom": "The 4 functionals span 1.16 eV (19% of r²SCAN+rVV10's value), and agree on the sign."}, "rates": {"about": "log₁₀ of the passages a second of an atom at the upper landing, by Arrhenius's law with an assumed, and not calculated, attempt frequency of 10¹³ per second. It leaves out getting away on the far side, and the atom's leaving by easier ways.", "at_100_C": {"r²SCAN+rVV10": -19.8, "HSE06+rVV10": -19.3, "rev-vdW-DF2": -15.6, "RPBE": -15.8, "spread_in_decades": 4.2}, "at_400_C": {"r²SCAN+rVV10": -5.2, "HSE06+rVV10": -4.9, "rev-vdW-DF2": -2.9, "RPBE": -2.9, "spread_in_decades": 2.3}}, "landing_from_above": {"height_A": 1.53, "nearest_neighbours_A": {"Hf": [2.52, 2.53, 2.53]}, "guest_hirshfeld_moment_muB": 0.01, "guest_bader_charge_e": -1.17, "largest_move_of_a_sheet_atom_A": 0.5, "cell_moment_muB": {"r²SCAN+rVV10": 1.0, "HSE06+rVV10": 1.0, "rev-vdW-DF2": 1.0, "RPBE": 1.0}, "about_the_moments": "On the finer k-mesh r²SCAN+rVV10 gives the cell 0.55 μB, so these moments, and the splitting of any levels, come partly from the coarser one.", "highest_filled_and_lowest_empty_level_from_the_upper_vacuum_eV": {"r²SCAN+rVV10": [-5.01, -4.85], "HSE06+rVV10": [-5.05, -4.7]}}, "top_of_the_path": {"height_A": 0.45, "nearest_neighbours_A": {"S": [2.38, 2.42], "Hf": [2.43, 2.56, 3.22, 3.32]}, "guest_hirshfeld_moment_muB": 0.01, "guest_bader_charge_e": -0.72, "sheet_bonds_opened": ["Hf–S from 2.61 to 3.14 Å"], "largest_move_of_a_sheet_atom_A": 0.88, "cell_moment_muB": {"r²SCAN+rVV10": 1.0, "HSE06+rVV10": 1.0, "rev-vdW-DF2": 1.0, "RPBE": 1.0}, "about_the_moments": "On the finer k-mesh r²SCAN+rVV10 gives the cell 1.22 μB, so these moments, and the splitting of any levels, come partly from the coarser one.", "highest_filled_and_lowest_empty_level_from_the_upper_vacuum_eV": {"r²SCAN+rVV10": [-5.08, -4.93], "HSE06+rVV10": [-5.12, -4.78]}, "energy_of_bending_the_sheet_alone_eV": 1.52}, "path": {"about": "From above to below, in r²SCAN+rVV10, without the finer mesh. Energies count from the landing from above, and the images' include the smearing's entropy.", "steps": [{"minimum_eV": 0.0, "height_A": 1.53, "nearest_neighbours_A": {"Hf": [2.52, 2.53, 2.53]}}, {"hop": "climbed", "top_eV": 2.21, "images_height_A": [1.53, 1.44, 1.12, 0.63, 0.47], "images_eV": [0.0, 0.15, 1.04, 2.21, 2.09], "images_cell_moment_muB": [1.0, 1.0, 1.0, 1.0, 1.0]}, {"minimum_eV": 2.09, "height_A": 0.47, "nearest_neighbours_A": {"S": [2.37, 2.43], "Hf": [2.49, 2.52, 2.76]}}, {"hop": "climbed", "top_eV": 2.23, "images_height_A": [0.47, 0.45, 0.61, 0.35, -0.47], "images_eV": [2.09, 2.23, 1.79, 1.97, 2.09], "images_cell_moment_muB": [1.0, 1.0, 1.0, 1.0, 1.0], "its_dips_relaxed": [{"minimum_eV": 1.61, "height_A": 0.67, "nearest_neighbours_A": {"S": [2.29, 2.44], "Hf": [2.5, 2.65, 2.74]}}]}, {"minimum_eV": 2.09, "height_A": -0.47, "nearest_neighbours_A": {"S": [2.37, 2.43], "Hf": [2.49, 2.52, 2.76]}}, {"hop": "a copy of another by symmetry", "top_eV": 2.21, "images_height_A": [-0.47, -0.63, -1.12, -1.44, -1.53], "images_eV": [2.09, 2.21, 1.04, 0.15, 0.0], "images_cell_moment_muB": [1.0, 1.0, 1.0, 1.0, 1.0]}, {"minimum_eV": 0.0, "height_A": -1.53, "nearest_neighbours_A": {"Hf": [2.52, 2.53, 2.53]}}], "crosses_this_far_from_the_axis_A": 0.6}, "structures": {"about": "Cartesian positions in Å, from r²SCAN+rVV10, of the guest and of 24 of the sheet's atoms about its way.", "cell": [[14.533, 0.0, 0.0], [-7.267, 12.586, 0.0], [0.0, 0.0, 17.0]], "empty": ["Hf -1.06 1.83 0.00", "Hf -2.77 4.80 0.00", "S -0.89 3.70 1.48", "S -2.76 2.62 -1.48", "Hf 2.77 -4.80 0.00", "Hf 1.06 -1.83 0.00", "S 2.75 -2.62 1.48", "S 0.89 -3.70 -1.48", "Hf 2.98 1.72 -0.24", "S 4.49 0.56 1.36", "S 2.60 -0.50 -1.38", "Hf 0.92 4.74 -0.04", "S 2.73 3.61 1.36", "S 0.87 2.50 -1.38", "Hf 4.57 -1.57 -0.05", "S 4.68 2.70 -1.57", "S -4.68 -2.70 1.57", "Hf -4.57 1.57 0.05", "S -2.60 0.50 1.38", "S -4.49 -0.56 -1.36", "Hf -0.92 -4.74 0.05", "Hf -2.97 -1.72 0.24", "S -0.87 -2.50 1.38", "S -2.73 -3.61 -1.36"], "landing_from_above": ["Ir 0.89 0.52 1.58", "Hf -0.81 1.78 0.20", "Hf -2.75 4.74 -0.07", "S -0.88 3.79 1.51", "S -2.66 2.58 -1.38", "Hf 2.73 -4.76 -0.07", "Hf 1.14 -1.59 0.20", "S 2.84 -2.66 1.51", "S 0.90 -3.59 -1.38", "Hf 2.60 1.50 0.02", "S 4.54 0.49 1.40", "S 2.69 -0.57 -1.48", "Hf 0.95 4.76 -0.08", "S 2.70 3.69 1.40", "S 0.85 2.61 -1.48", "Hf 4.60 -1.56 -0.08", "S 4.54 2.62 -1.44", "S -4.71 -2.72 1.59", "Hf -4.53 1.57 0.01", "S -2.64 0.49 1.41", "S -4.45 -0.57 -1.35", "Hf -0.90 -4.71 0.01", "Hf -2.99 -1.72 0.31", "S -0.89 -2.54 1.41", "S -2.72 -3.57 -1.35"], "top_of_the_path": ["Ir -0.05 0.12 0.45", "Hf -0.94 2.06 -0.72", "Hf -2.77 4.82 -0.20", "S -0.84 3.69 1.08", "S -2.96 2.75 -1.84", "Hf 2.76 -4.88 0.13", "Hf 0.93 -2.24 0.57", "S 2.93 -2.82 1.80", "S 0.86 -3.76 -1.26", "Hf 2.75 1.77 -0.18", "S 4.39 0.63 1.40", "S 1.90 -0.45 -0.85", "Hf 0.92 4.90 -0.28", "S 2.58 3.70 1.30", "S 1.08 2.85 -1.85", "Hf 4.58 -1.62 0.28", "S 4.59 2.61 -1.51", "S -4.57 -2.63 1.54", "Hf -4.47 1.58 -0.08", "S -2.25 0.64 1.20", "S -4.37 -0.62 -1.36", "Hf -0.95 -4.91 0.18", "Hf -2.72 -1.68 0.29", "S -1.06 -2.90 1.80", "S -2.60 -3.59 -1.31"]}, "run_times": ["relaxation with r²SCAN+rVV10 in our DFT code (3 atoms): 8 s on 8 vCPUs (AMD EPYC).", "starting structures, relaxed by the learned potential PET-MAD-S 1.6 (46 atoms): 45 s on 4 vCPUs (AMD EPYC).", "r²SCAN+rVV10 relaxations in our DFT code, with searches for lower electronic states, 24 runs (46 to 47 atoms): 155 to 911 s each on 16 vCPUs (AMD EPYC).", "a search for resting places and paths, by the learned potential PET-MAD-S 1.6 (47 atoms): 504 s on 8 vCPUs (AMD EPYC).", "r²SCAN+rVV10 climbing elastic band in our DFT code, with a search for lower electronic states at its top, 2 runs (47 atoms): 1,147 to 1,286 s each on 16 vCPUs (AMD EPYC, Intel Xeon).", "single points in our DFT code, with searches for lower electronic states, by r²SCAN+rVV10, rev-vdW-DF2, RPBE, 4 runs (1 to 47 atoms): 139 to 1,679 s each on 16 vCPUs (AMD EPYC, Intel Xeon).", "HSE06+rVV10 single point in our DFT code, started from r²SCAN+rVV10's, with searches for lower electronic states, 4 runs (1 to 47 atoms): 32 to 72 s each on one H200.", "single points in our DFT code, with searches for lower electronic states, by r²SCAN+rVV10 (46 atoms): 253 s on 16 vCPUs (AMD EPYC).", "r²SCAN+rVV10 relaxation of the solid metal in our DFT code (1 atoms): 9 s on 8 vCPUs (AMD EPYC)."]}